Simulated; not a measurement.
{"formula": "La2TiZnAs2O2", "space_group": "P-4m2", "property": "Bader charges", "method": {"name": "r²SCAN, with Bader's analysis of the density", "program": "our DFT code", "known_error": "In our tests on over 100 crystals, our DFT code's and VASP's mean charges of an element differed by 0.01 e in the median, and by about 0.3 e at most, in perchlorates, where our DFT code's match a calculation with all the electrons."}, "notes": ["A Bader charge is not an oxidation state: in a salt it's usually smaller, and in an alloy it also counts how the atoms share the space.", "Our own script averages the atoms' charges, and gives any maximum of the density on a bond between two like atoms of a non-metal or metalloid to those atoms.", "Electrons between the atoms, as in an electride, count as an atom's unless the density has a maximum there."], "caution": "The crystal's structure or ground state is in some doubt; see the notes after the results.", "values": {"mean_charges_e": {"La": 1.99, "Ti": 1.29, "Zn": 0.23, "As": -1.4, "O": -1.35}, "mean_basin_volumes_Å3": {"La": 20.1, "Ti": 12.3, "Zn": 15.7, "As": 29.8, "O": 13.5}}, "structure": {"cell": {"a": 4.093, "c": 9.235}, "sites": [["La", "2g", 0, 0.5, 0.3687], ["Ti", "1a", 0, 0, 0], ["Zn", "1b", 0.5, 0.5, 0], ["As", "2g", 0, 0.5, 0.832], ["O", "1c", 0.5, 0.5, 0.5], ["O", "1d", 0, 0, 0.5]], "relaxed_in": "r²SCAN", "starting_structure": "a calculated one from the Open Quantum Materials Database"}, "ground_state": {"method": "r²SCAN", "program": "our DFT code", "energy_above_hull_meV_per_atom": 94, "magnetic_order": "antiferromagnetic"}, "notes_on_the_results": {"notes": ["The remaining notes are on the crystal's structure and ground state.", "DFT often gives a metal weak moments that the real one lacks, so this one's may not be real.", "In its magnetic order, a distortion shifts atoms by up to 0.01 Å, which is averaged out in the structure that is given."]}, "run_times": {"this_property": ["Our DFT code, r²SCAN single point with Bader charges (16 atoms, 288 k-points, spin-polarised): 53 s on 16 vCPUs (AMD EPYC)."]}}